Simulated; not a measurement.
{"formula": "Ta2O5", "space_group": "C2/c", "property": "point defect", "of": {"defect": "Re on Ta's site"}, "method": {"name": "HSE06 supercell at one k-point, with the atoms relaxed from where r²SCAN left them after a search in PBEsol, and corrected for its size, with r²SCAN's changes of energy in a larger supercell of 168 atoms", "program": "VASP 6.6.1, with our DFT code for the band gap and the permittivities, and pydefect 0.10.1 for the correction", "known_error": "Twelve levels of V to Ni in five semiconductors, none an oxide or halide, lay 0.2 eV too near the valence band on average and up to 0.75; those tests had no larger supercell, no relaxation in the hybrid and no 4d or 5d guest. This method failed a later check on impurities of many sorts, though it would have passed without the cases in Ge. It missed 11 of 52 measured levels, and we allowed at most a fifth. With each missed one put at a band edge, it was off by 17% of the gap on average, and a guess of mid-gap by 24%. That leaves out 54 more, which it hadn't settled or hadn't been run for. Of the 33 in hosts other than Ge it missed 2, and was off by 9%, against that guess's 24%."}, "notes": ["Charges from +2 to −4 were calculated, in a supercell of 70 atoms whose images lie 9.7 Å apart. There, at one mean-value k-point, away from Γ, VASP relaxed 58 defect structures with PBEsol, and then, with r²SCAN, the best at each charge that the defect held. A relaxation stops, often at its first step in the second functional, once it is predicted to gain under 4 meV more in the first or 8 meV in the second, and that gain is counted. One that runs out of steps may have up to 50 meV left. The size correction (after Kumagai and Oba) uses a static permittivity of 20 to 47 by axis.", "Spin–orbit coupling is left out, though it is strong in the 5d shell of Re, so any level or spin that involves that shell is less sure.", "The remaining notes are on the crystal's structure and ground state.", "In a wide-gap oxide of Ti, V, Nb, Ta, Mo or W, the gap in r²SCAN is typically 0 to 15% below the measured edge of absorption, by our tests."], "caution": "Some of these results are doubtful; see the notes after them.", "structure": {"cell": {"a": 12.82, "b": 4.867, "c": 5.534, "beta": 103.83}, "sites": [["Ta", "8f", 0.1403, 0.2463, 0.2653], ["O", "4e", 0, 0.1032, 0.25], ["O", "8f", 0.1103, 0.4452, 0.975], ["O", "8f", 0.2049, 0.0707, 0.6276]], "relaxed_in": "r²SCAN", "starting_structure": "a calculated one from the Open Quantum Materials Database"}, "values": {"stable_charges": null, "transition_levels": null}, "ground_state": {"method": "r²SCAN", "program": "our DFT code", "energy_above_hull_meV_per_atom": 0, "magnetic_order": "none"}, "notes_on_the_results": {"notes": ["VASP then relaxed the perfect cell and seven of the defect's structures in HSE06, on the same lattice. The perfect cell's atoms moved by up to 0.04 Å, which gained 0.08 eV, and the defect's structures were given the same moves beforehand. The valence-band top is the perfect cell's highest level, moved by r²SCAN's step from its k-point to the true top. The gap of 4.70 eV is HSE06's by our DFT code on r²SCAN's structure, plus the 0.01 eV by which relaxing widened it at the cell's k-point. These values leave out spin–orbit coupling, which narrows the ground state's gap by 0.04 eV.", "With r²SCAN, VASP also relaxed the states that are stable or nearly so in a larger supercell, of 168 atoms whose images lie 12.8 Å apart, and corrected them likewise. That changed their energies by +0.10 eV at +2, +0.03 eV at +1, +0.01 eV at 0, +0.04 eV at −1, +0.09 eV at −2, +0.22 eV at −3 and +0.43 eV at −4. HSE06 wasn't run in that cell, and its energies at those charges are given the same changes. A still larger cell might move a level by up to as much again, either way.", "Its levels in HSE06 aren't settled, since not every run finished soundly.", "Counting from the valence-band top, the study from r²SCAN's energies, in HSE06's gap of 4.69 eV on r²SCAN's structure, has (+2/+1) at 2.44 eV; (+1/0) at 2.80 eV; (0/−1) at 3.04 eV; (−1/−2) at 4.21 eV; (−2/−3) at 4.41 eV.", "These further numbers aren't settled. HSE06 has only a state at a charge of −1, and so no level.", "This defect has settled charges or levels only in r²SCAN, so no other functional confirms them.", "Across a series of dopants on Ta's site in this crystal, r²SCAN, HSE06 and DD-RSH-CAM mostly agree on the trend of the levels that all three give as values. Among 12 dopants, 37 pairs of those levels have the same charges and lie at least 5% of the gap apart in some functional, and all three put 31 of these pairs in the same order. That leaves out any level that one of them doesn't settle, on which they may agree less. On whether a dopant can turn positive, negative, both or neither anywhere in the gap, they agree for 11 of the 12 whose stable charges all three give."]}, "run_times": {"this_property": ["Our DFT code, r²SCAN single point (14 atoms, 60 k-points): 4 s on 4 vCPUs (AMD EPYC).", "Our DFT code, HSE06 single point with band energies (14 atoms, 36 k-points, bands at 7 k-points): 61 s on 16 vCPUs (AMD EPYC).", "Our DFT code, r²SCAN single point with band energies (14 atoms, 120 k-points, bands at 4 k-points): 8 s on 4 vCPUs (AMD EPYC).", "Our DFT code, r²SCAN DFPT Γ-point phonons, permittivity and Born charges with their ground state (14 atoms, 60 k-points, further k-points of its own for the field's response): 23 s on 16 vCPUs (AMD EPYC).", "pydefect, finite-size charge corrections, 55 runs: 1 to 3 s each on 4 vCPUs, summing to 2.1 min.", "Its runs, timed or not, include those on the perfect crystal, and the semilocal search for the defect's structures."]}}